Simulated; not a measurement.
{"material": "amorphous Si₈₈Al₁₂ oxide", "nominal_atomic_percent": {"Al": 4.08, "O": 65.99, "Si": 29.93}, "how_its_cells_were_made": "The learned potential PET-MAD-S 1.6 cooled 6 melts of about 100 atoms (starting temperature 4200 to 4500 K) at 92 to 99 K/ps, with its pressure corrected to DFT's, to 45% of their starting temperature, and then to 300 K in a few ps. VASP, in r²SCAN+rVV10 without spin, then relaxed each glass's atoms and volume at 0 K. Springs kept the hot anions from pairing. So fast a quench leaves more disorder than a real glass has, and the composition may really crystallise or unmix.", "cell": "Number 4 of 6. One cell's values scatter about the glass's.", "atoms_in_the_cell": {"Al": 4, "O": 66, "Si": 30}, "structure": {"method": "A learned potential's quench, last relaxed in r²SCAN+rVV10 by our DFT code.", "cubic_cell_side_angstrom": 11.315, "positions_angstrom": {"Al": [[4.0, 3.97, 8.49], [10.07, 3.22, 4.7], [9.93, 4.89, 9.83], [7.57, 8.73, 9.11]], "O": [[8.87, 8.36, 7.66], [0.33, 8.08, 7.73], [8.94, 8.79, 4.79], [8.38, 8.92, 2.09], [5.12, 0.63, 6.04], [2.51, 6.23, 6.28], [3.68, 2.64, 9.56], [4.09, 3.67, 6.82], [8.04, 4.7, 9.8], [8.13, 6.38, 0.63], [1.64, 6.21, 11.15], [10.28, 0.68, 7.8], [8.06, 9.39, 10.63], [4.34, 0.0, 3.63], [7.02, 7.11, 9.55], [3.49, 4.58, 0.77], [5.87, 3.47, 9.02], [1.45, 8.48, 1.3], [10.63, 3.43, 9.33], [3.1, 10.28, 5.73], [10.95, 10.79, 10.02], [6.58, 1.47, 4.03], [10.16, 2.9, 6.36], [10.06, 8.1, 0.32], [1.05, 1.51, 9.21], [1.28, 10.42, 8.05], [2.03, 3.86, 5.21], [10.65, 4.47, 3.83], [9.05, 2.23, 3.81], [9.61, 10.78, 0.9], [2.7, 1.47, 6.47], [1.52, 8.62, 10.02], [1.94, 10.21, 3.31], [1.17, 6.23, 4.08], [5.85, 5.35, 11.22], [7.25, 7.13, 5.9], [4.14, 2.48, 4.47], [5.53, 8.95, 1.51], [3.66, 7.85, 0.06], [10.86, 1.74, 0.04], [2.97, 8.15, 7.92], [10.38, 5.36, 0.08], [3.66, 5.5, 3.96], [1.42, 3.57, 10.91], [5.73, 6.85, 3.06], [4.02, 8.71, 3.74], [10.4, 6.54, 2.36], [4.97, 9.86, 10.38], [5.01, 6.63, 6.93], [5.44, 2.8, 0.26], [3.44, 5.59, 8.71], [8.34, 1.01, 6.03], [5.53, 4.36, 2.4], [10.08, 6.24, 8.82], [6.54, 9.9, 8.35], [3.31, 10.28, 1.04], [6.55, 9.24, 3.9], [5.81, 0.88, 9.68], [1.14, 4.77, 1.95], [0.86, 11.1, 1.1], [7.12, 4.91, 7.29], [9.92, 6.8, 6.19], [8.49, 11.04, 3.68], [8.25, 2.59, 8.14], [4.04, 10.99, 8.17], [6.04, 5.04, 4.94]], "Si": [[5.16, 2.29, 10.06], [3.47, 6.65, 7.5], [5.38, 10.72, 9.09], [7.21, 6.0, 10.67], [7.36, 3.87, 8.49], [5.09, 1.16, 4.49], [0.17, 5.53, 3.01], [10.27, 7.3, 7.71], [5.45, 8.43, 3.04], [1.58, 8.84, 8.42], [8.98, 9.31, 0.61], [0.35, 2.59, 10.21], [3.68, 0.16, 6.68], [10.89, 0.13, 0.2], [8.66, 7.82, 6.01], [2.34, 5.46, 4.88], [6.29, 5.89, 6.29], [5.22, 5.41, 3.59], [3.34, 10.13, 4.13], [5.06, 4.28, 0.86], [0.24, 0.2, 8.7], [8.11, 9.5, 3.57], [2.04, 7.75, 11.28], [3.21, 2.87, 5.76], [8.11, 1.1, 4.41], [1.9, 4.77, 0.54], [9.77, 6.6, 0.87], [9.29, 1.78, 7.12], [1.85, 10.01, 1.7], [4.4, 9.25, 0.41]]}}, "density": {"method": "The volume that VASP's r²SCAN+rVV10 gave after the learned potential's quench.", "known_error": "It was 4% from the measured density (root mean square) in 45 oxide glasses and dense films.", "g_per_cm3": 2.3}, "thermal_conductivity": {"method": "Calculated by the harmonic theory of Allen and Feldman, in r²SCAN+rVV10 without spin, by our plane-wave PAW DFT code. That relaxed the cell's atoms again at its volume, to 0.003 eV/Å, and found its force constants by perturbation theory, at 500 eV and Γ. They were interpolated to 4×4×4 wavevectors, with the long-ranged forces of the Born charges. A mode's diffusivity sums its couplings to the others by the heat flux, and we gave that sum's delta function a Gaussian's standard deviation of 1.5 meV, which is four spacings of the lower half of the modes. The modes have Bose–Einstein statistics, and the structure is frozen at every temperature. Anharmonicity, the long free paths of sound waves, any electrons' heat and a film's interfaces are left out.", "known_error": "It usually reads low, and it failed its check on films. For about 55 bulk oxide glasses at room temperature, it gave a median 0.8 of the measured value, and 0.65 to 1.1 for eight in ten. About a quarter of those were measured as diffusivities, which we multiplied by our own heat capacities. For 19 oxide and nitride films the median was 0.8 too, but that range was 0.5 to 1.6, and it predicted the changes between one laboratory's films no better than assuming none. In–Zn and In–Ga–Zn oxides read 0.45 to 0.75, and no oxide of Hf or Zr could be checked. Other temperatures are nearly unchecked, and the cold values can be much lower still, as Si₃N₄'s was at 100 K.", "at_300_k_w_per_m_k": 0.904, "along_x_y_and_z_at_300_k_w_per_m_k": [0.813, 0.979, 0.921], "by_temperature_w_per_m_k": {"100 K": 0.446, "150 K": 0.62, "200 K": 0.743, "250 K": 0.834, "300 K": 0.904, "400 K": 1.0, "500 K": 1.06, "600 K": 1.1}}, "dielectric_response": {"method": "Perturbation theory in r²SCAN+rVV10 by our DFT code, on a shifted 2×2×2 mesh, with the ions' part from the harmonic modes at Γ. One soft mode can dominate that part in a cell.", "known_error": "These weren't themselves checked against measurements. In 356 oxide cells both constants were a median 2% above those of a method in VASP, whose static constant erred by about 25% against measured oxides. That one was 1.6 to 1.8 times too high for five of nine films with much La or Zr, and only 0.4 to 0.6 of the four highest measured constants, those of Nb₂O₅, SrTa₂O₆, LaLuO₃ and a bismuth borate.", "electronic_dielectric_constant": 2.2, "static_dielectric_constant": 4.03, "mean_born_charges_e": {"Al": 2.54, "O": -1.6, "Si": 3.18}}, "run_times": ["r²SCAN+rVV10 relaxation, perturbation theory with a field and Allen–Feldman sums in our DFT code (100 atoms): 482 s on 16 vCPUs (AMD EPYC)."]}